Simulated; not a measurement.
{"formula": "WRh3Zn2", "space_group": "P4/mmm", "property": "plasma frequency and Fermi velocity", "method": {"name": "r²SCAN", "program": "The DFT code and BoltzTraP2 26.3.1", "known_error": "In our tests on 28 metals, its plasma frequencies missed the measured ones by 13% in the median and were mostly too high, most of all in the magnets Fe and FeSn, at 1.7 and 2.6 times the measured."}, "notes": ["BoltzTraP2 interpolated the bands from 1445 irreducible k-points. The sums over the Fermi surface are at 300 K, without spin–orbit coupling. The plasma frequency is Drude's, unscreened. All electrons are taken to have one mean free path λ, which isn't calculated. Correlations that make electrons heavier are left out."], "values": {"plasma_frequency_eV": 6.0, "rms_fermi_velocity_1e5_m_per_s": 5.83, "resistivity_times_mean_free_path_1e-16_ohm_m2": 8.67, "lowest_plasma_frequency_eV": 4.61, "highest_plasma_frequency_eV": 6.58, "resistivity_times_mean_free_path_along_best_axis_1e-16_ohm_m2": 7.11, "resistivity_times_mean_free_path_along_worst_axis_1e-16_ohm_m2": 15.4}, "structure": {"cell": {"a": 2.847, "c": 10.174}, "sites": [["W", "1a", 0, 0, 0], ["Rh", "1d", 0.5, 0.5, 0.5], ["Rh", "2h", 0.5, 0.5, 0.1767], ["Zn", "2g", 0, 0, 0.3429]], "relaxed_in": "r²SCAN", "starting_structure": "a calculated one from the Alexandria database"}, "ground_state": {"method": "r²SCAN", "program": "dft", "energy_above_hull_meV_per_atom": 37, "magnetic_order": "none"}, "notes_on_the_results": {"notes": ["The plasma frequency is 6.58 eV in the ab plane and 4.61 along c, with a root mean square of 6.00. On their own k-mesh, these sums have 0.56 states per eV and atom at the Fermi level.", "The resistivity times λ is 7.11 × 10⁻¹⁶ Ω m² in the ab plane and 15.4 along c, with a harmonic mean of 8.67."]}, "run_times": {"this_property": ["r²SCAN single point with band energies, 5 runs (6 atoms, 512 k-points): from 10 s (bands at 98 k-points) to 21 s (bands at 320 k-points) on 4 vCPUs (AMD EPYC), summing to 85 s.", "r²SCAN single point with band energies, 2 runs (6 atoms, 512 k-points): 8 s (bands at 598 k-points) and 10 s (bands at 1,445 k-points) on 16 vCPUs (AMD EPYC).", "BoltzTraP2, band interpolation and Boltzmann transport, 4 runs (6 atoms): from 8 s (8 bands, 98 irreducible k-points) to 17 s (8 bands, 1,445 irreducible k-points) on 4 vCPUs (AMD EPYC), summing to 47 s.", "Together these used 14 vCPU-minutes."]}}